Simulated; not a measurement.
{"material": "amorphous SiO₂/largely crystalline HfO₂ with an oxide layer of U", "family": "dipole layers between amorphous silica and largely crystalline hafnia", "design": {"dopant": "U", "codopant": null, "share": 50}, "added_cations_1e14_per_cm2": {"U": 7.26}, "method": "Learned potentials made this structure. NEP89 quenched the two films, and PET-MAD relaxed them, and then, with every mass set to 25 u, melted the middle of the stack at 5000 K, held it at 3200 K for 4.5 ps, cooled it to 1400 K in 9 ps and then to 100 K, and relaxed it. r²SCAN at 500 eV (PAW, Γ point, dipole correction) then relaxed it for up to 12 steps, towards 0.12 eV/Å. Atoms tagged 0 stayed where the potentials put them, and those tagged 2 moved as one body. The undoped stacks' and crystalline oxides' values were calculated beforehand in the DFT code, with the same PAW files. A threshold shift is the vacuum step of a blank, which is the same stack with a layer of HfO₂, less this stack's.", "check_against_measurements": "This method missed its check: for six elements, differences between mean shifts were 0.32 V off, where 0.25 was allowed and predicting no change gives 0.44. That supports a large change's direction, and not its size. The other quantities are unchecked. No measured shift was compared for U.", "limits": "There is no silicon channel, gate metal or fixed charge, and the layer was put at the interface by hand. The potentials have no explicit long-range electrostatics. PET-MAD's energies favour large dipoles more than r²SCAN's do, so it probably exaggerates differences between layers. The slab's free faces can set its gap. The melt's height is fixed by an assumed volume for each oxide, which the added thickness mostly repeats.", "note": "This is one small glass. Its step scatters from glass to glass by 0.6 to 1.2 V, depending on the layer, so only the mean of many is a prediction. A state's shares are as the DFT code divides it among the atoms, and another division would give other shares.", "zero_of_the_shifts": "The blank only adds HfO₂ to HfO₂, which should shift nothing, yet its vacuum step lies 0.26 ± 0.05 V from that of the stack with no layer, for an unknown cause. So the zero of these shifts is unsure by about that much, and those from the blank were mostly more negative than the measured ones.", "threshold_shift_of_all_cells_V": {"mean": -0.264, "standard_error": 0.067, "cells": 119, "mean_from_the_stack_with_no_layer": -0.005}, "r2SCAN": {"vacuum_step_hafnia_less_silica_eV": -1.017, "slab_gap_eV": 1.5, "highest_filled_state_shares": {"Si": 0.0, "O": 0.94, "Hf": 0.06, "U": 0.0}, "lowest_empty_state_shares": {"Si": 0.0, "O": 0.1, "Hf": 0.0, "U": 0.9}, "threshold_shift_V": -0.144, "largest_force_left_eV_per_angstrom": 0.843, "dopants": {"U": {"effective_coordination_number": 4.3, "oxygen_bond_angstrom": 1.993, "share_of_its_oxygens_on_Si": 0.07, "share_of_its_oxygens_on_Hf": 0.4}}, "Si_O_Si_bridges": 47, "oxygens_on_one_Si": 2, "O_O_bonds": 0}, "structure_from_the_learned_potentials": {"cell_angstrom": [10.5, 10.5, 31.0], "elements": "Si Si O O Si O Si O Si Si O O O O O O Si O O Si O O Si O O O O O Si O O O O Si O O Si Si O O Si O Si Si O O Si Si O O O O O O Si O O O O O O O Si O O Si O Si Si O O Si O O O O O O Hf O Hf O O O Hf O O O O O O O Hf O O Hf O O O Hf O Hf Hf Hf Hf O Hf O Hf Hf O Hf O O O O O Hf O O Hf Hf O O Hf Hf O O O O O O O O O Hf Hf O O O Hf O Hf Hf O O U U U O O O O U U O O U O O U O O O O O O O O U O O O O O O", "tags": "01010000111000011101111001001111111001100001110001010110001110011110111022211112211121111122122211112122122121122121211221212111121112221121111211111111111111111111111111111111", "positions_angstrom": [[4.026, 0.804, 6.181], [8.14, 3.858, 11.824], [7.85, 9.579, 5.335], [7.657, 6.671, 9.968], [6.425, 9.243, 6.092], [7.815, 1.216, 8.549], [9.622, 6.257, 6.01], [5.628, 2.714, 8.828], [4.762, 7.911, 10.959], [2.797, 2.451, 10.801], [1.372, 5.486, 11.692], [0.784, 2.546, 5.49], [5.471, 4.987, 5.541], [0.204, 5.222, 5.31], [9.85, 6.064, 7.629], [5.314, 7.741, 9.421], [6.954, 2.154, 9.592], [1.796, 9.829, 9.44], [6.724, 6.075, 7.602], [6.312, 6.482, 9.094], [10.441, 4.404, 9.783], [3.671, 3.725, 10.336], [0.509, 4.175, 11.305], [9.876, 7.841, 5.663], [8.093, 5.905, 5.5], [4.528, 9.434, 11.457], [2.8, 4.302, 5.429], [1.184, 4.244, 7.503], [7.453, 6.83, 11.575], [6.416, 1.28, 10.844], [1.65, 6.218, 9.136], [2.243, 1.896, 9.393], [7.492, 2.72, 12.772], [4.7, 4.01, 9.124], [5.562, 5.206, 9.737], [3.598, 0.368, 7.714], [8.024, 10.09, 8.458], [1.866, 6.656, 10.692], [5.93, 7.294, 11.915], [4.524, 2.376, 6.025], [1.084, 0.961, 5.793], [5.212, 10.276, 5.708], [9.383, 9.387, 5.905], [8.665, 9.493, 11.419], [9.709, 3.891, 12.183], [3.643, 1.402, 11.671], [1.238, 4.073, 5.891], [2.177, 0.593, 8.503], [4.113, 4.438, 7.682], [5.742, 0.95, 13.428], [6.049, 7.687, 5.694], [3.369, 7.092, 11.061], [2.629, 0.649, 5.312], [7.984, 9.476, 9.942], [6.935, 1.244, 12.381], [6.734, 9.429, 7.695], [9.28, 9.691, 7.51], [1.032, 0.646, 7.381], [7.815, 3.38, 10.278], [1.48, 2.921, 11.586], [0.843, 7.874, 10.91], [10.432, 10.447, 5.212], [4.257, 4.004, 6.124], [7.994, 0.033, 12.45], [2.226, 4.601, 19.508], [1.07, 9.455, 10.835], [10.128, 10.093, 11.095], [0.467, 5.274, 8.523], [3.529, 10.404, 12.307], [8.504, 7.985, 12.041], [2.007, 9.939, 12.028], [6.55, 6.152, 6.008], [5.582, 9.829, 24.977], [8.048, 8.41, 23.634], [3.032, 9.952, 25.09], [0.825, 2.944, 17.579], [8.02, 5.594, 18.191], [0.423, 1.235, 23.189], [3.3, 8.373, 20.932], [0.055, 9.98, 25.133], [9.884, 1.406, 24.78], [10.489, 8.156, 19.748], [0.323, 8.265, 23.068], [6.784, 10.354, 21.395], [9.651, 4.743, 24.647], [4.305, 10.264, 20.259], [8.902, 6.548, 22.245], [2.033, 6.799, 21.231], [3.667, 2.977, 17.524], [0.227, 4.694, 22.93], [3.144, 6.61, 25.017], [8.072, 4.558, 23.463], [0.868, 3.136, 19.612], [0.648, 3.069, 24.926], [8.517, 6.436, 25.108], [6.804, 10.014, 23.407], [2.82, 0.245, 16.363], [6.303, 3.068, 16.052], [5.57, 4.849, 22.981], [3.126, 1.252, 20.938], [5.612, 1.354, 23.171], [5.876, 3.816, 21.191], [4.287, 8.292, 24.528], [1.977, 3.065, 23.401], [0.96, 9.882, 18.974], [2.8, 8.319, 23.114], [1.688, 10.016, 23.483], [7.516, 2.781, 21.691], [4.339, 1.106, 24.781], [8.418, 1.11, 20.744], [5.33, 0.374, 17.245], [9.709, 8.085, 24.685], [0.457, 6.495, 24.989], [5.482, 8.27, 22.889], [2.877, 4.857, 23.173], [0.981, 1.491, 15.036], [5.865, 1.796, 25.788], [6.097, 9.663, 19.618], [8.695, 2.312, 17.242], [8.734, 3.015, 25.489], [7.013, 6.384, 23.59], [9.087, 4.563, 21.474], [8.123, 0.926, 24.059], [9.684, 2.766, 20.598], [4.406, 4.993, 24.682], [1.285, 6.47, 19.233], [1.925, 1.211, 19.314], [4.212, 6.181, 15.101], [7.423, 0.544, 15.564], [3.563, 3.07, 24.851], [0.405, 9.954, 17.083], [7.323, 5.293, 20.803], [8.719, 8.309, 15.179], [5.636, 6.822, 24.964], [2.817, 1.201, 23.259], [1.77, 6.52, 23.419], [9.247, 8.253, 21.269], [0.259, 9.477, 14.062], [6.095, 4.348, 25.468], [2.4, 8.363, 19.119], [4.093, 4.45, 18.776], [1.808, 2.765, 21.401], [6.404, 6.541, 19.472], [6.924, 2.863, 24.549], [7.012, 6.168, 15.756], [3.786, 2.242, 15.021], [5.371, 0.703, 15.421], [5.208, 7.345, 16.276], [9.093, 6.658, 15.619], [2.714, 8.144, 16.001], [7.661, 5.364, 12.239], [6.23, 3.642, 18.926], [5.443, 5.677, 17.729], [2.025, 6.269, 15.864], [2.246, 2.482, 16.239], [5.077, 7.887, 20.201], [0.543, 6.804, 14.624], [1.595, 9.919, 15.147], [1.985, 9.984, 21.39], [8.321, 9.185, 17.586], [8.62, 0.429, 17.307], [7.263, 0.765, 19.102], [5.51, 8.949, 15.215], [2.986, 6.013, 17.711], [1.777, 4.415, 15.356], [9.782, 0.482, 19.243], [4.878, 5.432, 20.337], [0.423, 6.581, 17.282], [7.597, 8.125, 20.113], [7.223, 4.203, 17.166], [4.337, 2.783, 20.452], [5.983, 8.193, 17.894], [10.342, 5.147, 19.97], [9.202, 4.814, 15.831], [9.296, 10.151, 21.737], [3.528, 10.264, 13.914]]}, "structure_after_r2SCAN": {"cell_angstrom": [10.5, 10.5, 31.0], "elements": "Si Si O O Si O Si O Si Si O O O O O O Si O O Si O O Si O O O O O Si O O O O Si O O Si Si O O Si O Si Si O O Si Si O O O O O O Si O O O O O O O Si O O Si O Si Si O O Si O O O O O O Hf O Hf O O O Hf O O O O O O O Hf O O Hf O O O Hf O Hf Hf Hf Hf O Hf O Hf Hf O Hf O O O O O Hf O O Hf Hf O O Hf Hf O O O O O O O O O Hf Hf O O O Hf O Hf Hf O O U U U O O O O U U O O U O O U O O O O O O O O U O O O O O O", "tags": "01010000111000011101111001001111111001100001110001010110001110011110111022211112211121111122122211112122122121122121211221212111121112221121111211111111111111111111111111111111", "positions_angstrom": [[4.026, 0.804, 6.181], [8.114, 3.864, 11.82], [7.85, 9.579, 5.335], [7.67, 6.682, 9.95], [6.425, 9.243, 6.092], [7.815, 1.216, 8.549], [9.622, 6.257, 6.01], [5.628, 2.714, 8.828], [4.758, 7.902, 10.893], [2.783, 2.492, 10.759], [1.356, 5.491, 11.697], [0.784, 2.546, 5.49], [5.471, 4.987, 5.541], [0.204, 5.222, 5.31], [9.85, 6.064, 7.629], [5.306, 7.721, 9.364], [6.954, 2.15, 9.591], [1.837, 9.837, 9.468], [6.724, 6.075, 7.602], [6.325, 6.472, 9.088], [10.449, 4.396, 9.779], [3.638, 3.772, 10.296], [0.492, 4.177, 11.308], [9.876, 7.841, 5.663], [8.093, 5.905, 5.5], [4.414, 9.43, 11.288], [2.8, 4.302, 5.429], [1.184, 4.244, 7.503], [7.47, 6.854, 11.555], [6.437, 1.264, 10.839], [1.606, 6.261, 9.154], [2.217, 1.918, 9.366], [7.465, 2.724, 12.774], [4.714, 4.018, 9.118], [5.589, 5.197, 9.742], [3.598, 0.368, 7.714], [8.024, 10.09, 8.458], [1.892, 6.651, 10.708], [5.956, 7.38, 11.865], [4.524, 2.376, 6.025], [1.084, 0.961, 5.793], [5.212, 10.276, 5.708], [9.383, 9.387, 5.905], [8.67, 9.502, 11.401], [9.687, 3.891, 12.177], [3.682, 1.448, 11.586], [1.238, 4.073, 5.891], [2.177, 0.593, 8.503], [4.113, 4.438, 7.682], [5.741, 0.856, 13.367], [6.049, 7.687, 5.694], [3.425, 6.997, 11.04], [2.629, 0.649, 5.312], [7.962, 9.485, 9.941], [6.942, 1.233, 12.382], [6.734, 9.429, 7.695], [9.28, 9.691, 7.51], [1.032, 0.646, 7.381], [7.812, 3.375, 10.276], [1.477, 2.93, 11.578], [0.978, 7.92, 11.039], [10.432, 10.447, 5.212], [4.257, 4.004, 6.124], [8.051, 0.062, 12.443], [1.783, 4.561, 19.054], [1.091, 9.495, 10.861], [10.128, 10.087, 11.038], [0.467, 5.274, 8.523], [3.549, 10.453, 12.196], [8.545, 7.991, 11.996], [1.956, 10.111, 12.061], [6.55, 6.152, 6.008], [5.281, 9.862, 24.607], [7.747, 8.443, 23.264], [2.732, 9.986, 24.72], [0.898, 2.867, 17.103], [7.806, 5.61, 17.888], [0.118, 1.293, 22.806], [3.233, 8.375, 20.663], [-0.246, 10.013, 24.763], [9.583, 1.439, 24.41], [10.364, 8.321, 19.471], [0.068, 8.322, 22.717], [6.624, 10.46, 21.033], [9.35, 4.776, 24.277], [4.194, 10.261, 20.095], [8.714, 6.62, 22.049], [1.899, 6.803, 20.893], [3.717, 2.909, 17.259], [-0.03, 4.688, 22.571], [2.843, 6.643, 24.648], [7.771, 4.591, 23.093], [0.688, 2.836, 19.182], [0.347, 3.102, 24.556], [8.216, 6.469, 24.738], [6.503, 10.047, 23.037], [2.957, 0.376, 16.104], [6.184, 2.758, 15.969], [5.272, 4.854, 22.636], [3.051, 1.284, 20.716], [5.311, 1.387, 22.801], [5.727, 3.814, 20.877], [3.986, 8.325, 24.158], [1.676, 3.098, 23.031], [1.022, 9.915, 18.806], [2.499, 8.352, 22.744], [1.388, 10.049, 23.114], [7.349, 2.77, 21.439], [4.038, 1.139, 24.411], [8.32, 1.181, 20.448], [5.256, -0.005, 17.294], [9.408, 8.118, 24.315], [0.156, 6.528, 24.619], [5.073, 8.337, 22.423], [2.576, 4.89, 22.803], [1.049, 1.369, 14.628], [5.564, 1.829, 25.419], [5.942, 9.692, 19.264], [8.727, 2.268, 16.953], [8.434, 3.048, 25.119], [6.712, 6.417, 23.22], [8.886, 4.684, 21.142], [7.822, 0.959, 23.689], [9.412, 2.986, 20.08], [4.106, 5.026, 24.312], [1.008, 6.55, 19.011], [2.021, 1.237, 18.989], [4.032, 6.166, 14.678], [7.26, 0.36, 15.47], [3.262, 3.103, 24.481], [0.478, 10.082, 16.88], [7.045, 5.432, 20.656], [8.206, 8.077, 14.825], [5.335, 6.855, 24.594], [2.516, 1.234, 22.889], [1.47, 6.553, 23.05], [9.03, 8.257, 20.929], [0.184, 9.205, 14.123], [5.794, 4.382, 25.098], [2.304, 8.335, 18.824], [3.716, 4.408, 18.513], [1.568, 2.732, 21.012], [6.217, 6.492, 19.13], [6.623, 2.896, 24.179], [6.772, 5.843, 15.437], [3.798, 2.354, 14.655], [5.27, 0.468, 15.363], [5.015, 7.096, 15.954], [8.779, 6.668, 15.714], [2.589, 8.109, 15.674], [7.625, 5.373, 12.2], [6.372, 3.535, 18.808], [5.238, 5.424, 17.452], [1.703, 6.248, 15.472], [2.326, 2.576, 15.796], [4.866, 7.915, 19.595], [0.086, 6.578, 14.422], [1.616, 9.93, 14.922], [1.806, 10.004, 20.998], [8.544, 9.125, 17.272], [8.767, 0.408, 17.044], [7.381, 0.627, 18.747], [5.376, 8.868, 15.027], [2.805, 5.869, 17.175], [1.711, 4.442, 14.827], [9.935, 0.771, 19.002], [4.672, 5.401, 19.963], [0.243, 6.718, 17.003], [7.398, 8.11, 19.77], [7.073, 4.05, 16.952], [4.126, 2.866, 20.128], [6.097, 7.85, 17.356], [9.96, 5.603, 19.774], [9.059, 4.802, 15.835], [9.125, 10.146, 21.36], [3.611, 10.21, 13.782]]}, "run_times": ["melt and quench of 2 cells with the learned potential PET-MAD, 64 runs (176 atoms): 2,322 to 5,152 s each on 4 vCPUs (AMD EPYC, Intel Xeon).", "r²SCAN relaxation, 127 runs (176 atoms): 468 to 9,899 s each on 16 vCPUs (AMD EPYC, Intel Xeon).", "HSE06 single point, 4 runs (176 atoms): 691 to 1,403 s each on 16 vCPUs (AMD EPYC, Intel Xeon)."]}